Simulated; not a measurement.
{"title": "On ZnF₂(110), one Zn atom takes 2 acnac in exchange for the surface's halide", "sort": "ligand exchange", "process": "A model of a step in thermal atomic layer etching. Materials and reagents are varied systematically, so this pair needn't be a known or workable etch.", "surface": "ZnF₂(110). The reacting atom is one of the top Zn atoms, chosen for its low coordination. It starts with 5 F as neighbours, of which no F is terminal.", "notation": "Each energy is that of its equation's right side less the left, so it's negative where energy is released. What isn't in square brackets is a gas. acnac is 4-iminopent-2-en-2-olate.", "series": [{"series": "On fluorides and fluorinated surfaces, a metal atom takes 2 acnac in exchange for the surface's halide", "what_changes": "the surface", "here": "ZnF₂(110)"}, {"series": "On ZnF₂(110), one Zn atom takes 2 of an anionic ligand in exchange for the surface's halide", "what_changes": "the ligand", "here": "acnac"}, {"series": "On ZnF₂(110), one Zn atom takes one acnac after another", "what_changes": "their number", "here": 2}, {"series": "On fluorides and fluorinated surfaces, a metal atom takes as many acnac as its valence", "what_changes": "the surface", "here": "ZnF₂(110)"}], "method": {"slab": "The slab was cut from the crystal, at r²SCAN+rVV10's lattice, as a stoichiometric and nonpolar one whose ending the learned potential PET-MAD chose. Both its sides were relaxed in r²SCAN+rVV10 before its lowest atoms were held. For this record DFT relaxed all but the 40 held atoms of the slab's 144 (Zn₄₈F₉₆), in a periodic cell of 13.24 by 14.13 Å at 62° (1.65 nm²) that is 30 Å high.", "dft": "Plane-wave PAW DFT in our DFT code, with a cutoff of 570 eV (around which the plane waves fade out), the Γ point alone, Gaussian smearing of 0.02 eV and a dipole correction. Each gas is one molecule in a box, at the same cutoff. Structures were converged on r²SCAN+rVV10's own forces, to 0.03 eV/Å unless a doubt says otherwise, by our optimiser, in which a learned potential only chooses the next point. Each energy is then a single point with a search for lower electronic states, magnetic ones included. The values in HSE06-D3(BJ), rev-vdW-DF2, RPBE and ωB97M-V are such single points on r²SCAN+rVV10's structures, and not those methods' own minima or saddles. RPBE has no dispersion term, so can put a state that dispersion binds, as it does a large adsorbed molecule, far too high. VASP 6.6.1 repeated r²SCAN+rVV10's single points, with its own PAW datasets and a cutoff of 600 eV.", "search": "Each changed surface was searched with the potential PET-MAD-S 1.6, learned from r²SCAN without spin, with D3(BJ) added, in 144 to 624 relaxations from random starts, short hot dynamics, ligands placed anew and hops of anions. Only forms in which every ligand is whole and bonded to the reacting atom, and no other metal atom has moved by over 1.6 Å, were counted. Those counts include a deeper search, from new starts and with more moves of anions, for the surface with 2 acnac on its Zn atom and 2 F fewer and the surface without its Zn atom and 2 F. The vacancy was also searched without the limit on moves. Molecules' shapes and spins were searched with the learned potential OrbMol-v2. DFT relaxed the lowest one or few of each, and its own lowest is given. A lower form may exist.", "crystal": "The bulk crystal is ZnF₂ in the space group P4_2/mnm, relaxed in r²SCAN+rVV10, with a 5×5×7 mesh of k-points."}, "known_errors": ["This sort missed our check against the temperatures at which chlorosilanes and TiCl₄ begin to etch fluoride powders, which tests only an order. Over 17 cases, the energy of an atom's whole removal from one flat face in r²SCAN+rVV10 put 28 of 38 like pairs (74%) in the measured order, where the mark was 75% and chance gives 50%. Those cases rest on seven slabs, and no other ligand or sort of surface was tested.", "A search with twice the effort and another seed led DFT to a form of one of the changed surfaces over 0.1 eV lower in 11 of 46 repeated cases (by up to 1.33 eV). Those repeats were made without any deeper search. On halides, slabs with 1.5 to 2.1 times the atoms changed 12 cases' energies by 0.076 eV on average (2.1% of their mean size), and by at most 0.22. VASP, on the same structures and where it found the same total moments, changed 26 cases' energies by 0.035 eV on average (1.3% of their mean size), and by at most 0.18. A finer k-mesh changed 24 cases' energies by 0.007 eV on average (0.2% of their mean size), and by at most 0.08.", "With two or more ligands on the atom, one search alone can miss a far lower form. ", "Molecules and crystals passed our check of the changes between like cases, against measured or tabulated enthalpies, which include the vibrations that these energies lack. r²SCAN+rVV10's mean errors, with their shares of the enthalpies' mean size, were 0.17 eV (5%) for 19 sublimations of halides, 0.10 eV (9%) for 13 gaseous dimers and adducts, 0.31 eV (33%) for 9 gas reactions that each exchange two to four F for Cl (half of it from InF₃ alone) and 0.33 eV (35%) for 4 reactions that form gaseous acetylacetonates. In the first two groups its values mostly lie above the enthalpies. On r²SCAN+rVV10's structures the four shares were 4, 8, 50 and 52% in HSE06-D3(BJ); 11, 10, 39 and 46% in rev-vdW-DF2; 43, 42, 41 and 53% in RPBE; 4, 5, 35 and 24% in ωB97M-V.", "Energies are electronic ones, extrapolated to no smearing, with no zero-point, thermal or entropy terms and no spin–orbit coupling. They hold for this slab and coverage, and the slab's size wasn't varied for this case.", "These are differences between minima. No barrier was calculated, nor any decomposition of the ligands, and each gas is the one written molecule, though some would condense or form larger ones."], "values": [{"quantity": "energy to take up the last ligand from its acid", "definition": "[the surface with 1 acnac on its Zn atom and 1 F fewer] + Hacnac → [the surface with 2 acnac on its Zn atom and 2 F fewer] + HF", "eV": {"r²SCAN+rVV10": 0.53, "HSE06-D3(BJ)": 0.67, "rev-vdW-DF2": 0.6, "RPBE": 1.88, "ωB97M-V": 0.49, "r²SCAN+rVV10 in VASP": 0.51}, "agreement": "The 4 methods with dispersion agree on the sign, and span 0.18 eV, or 34% of r²SCAN+rVV10's value. RPBE, without dispersion, has the same sign as r²SCAN+rVV10."}, {"quantity": "energy for the atom to leave with its ligands", "definition": "[the surface with 2 acnac on its Zn atom and 2 F fewer] → [the surface without its Zn atom and 2 F] + Zn(acnac)₂", "eV": {"r²SCAN+rVV10": 3.15, "HSE06-D3(BJ)": 2.56, "rev-vdW-DF2": 2.27, "RPBE": -0.81, "ωB97M-V": 3.05, "r²SCAN+rVV10 in VASP": 3.2}, "agreement": "The 4 methods with dispersion agree on the sign, and span 0.88 eV, or 28% of r²SCAN+rVV10's value. RPBE, without dispersion, has the opposite sign to r²SCAN+rVV10."}, {"quantity": "energy for the atom to leave as its plain halide", "definition": "[the starting surface] → [the surface without its Zn atom and 2 F] + ZnF₂", "eV": {"r²SCAN+rVV10": 4.03, "HSE06-D3(BJ)": 3.59, "rev-vdW-DF2": 3.09, "RPBE": 1.83, "ωB97M-V": 3.85, "r²SCAN+rVV10 in VASP": 4.05}, "agreement": "The 4 methods with dispersion agree on the sign, and span 0.94 eV, or 23% of r²SCAN+rVV10's value. RPBE, without dispersion, has the same sign as r²SCAN+rVV10."}, {"quantity": "energy of the whole removal from this site", "definition": "[the starting surface] + 2 Hacnac → [the surface without its Zn atom and 2 F] + Zn(acnac)₂ + 2 HF", "eV": {"r²SCAN+rVV10": 3.06, "HSE06-D3(BJ)": 2.63, "rev-vdW-DF2": 2.4, "RPBE": 1.46, "ωB97M-V": 2.89, "r²SCAN+rVV10 in VASP": 3.07}, "agreement": "The 4 methods with dispersion agree on the sign, and span 0.66 eV, or 22% of r²SCAN+rVV10's value. RPBE, without dispersion, has the same sign as r²SCAN+rVV10."}, {"quantity": "energy of the vacancy's healing", "definition": "[the surface without its Zn atom and 2 F] → [the surface without its Zn atom and 2 F, with its other metal atoms free to change sites]", "eV": {"HSE06-D3(BJ)": -0.65, "rev-vdW-DF2": -0.64, "RPBE": -0.57, "ωB97M-V": -0.68, "r²SCAN+rVV10 in VASP": -0.71}}, {"quantity": "energy of the whole removal from the bulk crystal", "definition": "[one Zn atom's share of the bulk crystal] + 2 Hacnac → Zn(acnac)₂ + 2 HF", "eV": {"r²SCAN+rVV10": 1.88, "HSE06-D3(BJ)": 1.62, "rev-vdW-DF2": 1.48, "RPBE": 0.91, "ωB97M-V": 1.76}, "agreement": "The 4 methods with dispersion agree on the sign, and span 0.40 eV, or 21% of r²SCAN+rVV10's value. RPBE, without dispersion, has the same sign as r²SCAN+rVV10."}], "notes": ["In the search for the surface with 2 acnac on its Zn atom and 2 F fewer, the learned potential met a form 0.84 eV below its own lowest, in which a ligand was no longer bonded to the reacting atom, and which DFT didn't calculate. That form was passed over, so the state may be metastable.", "With 2 acnac, a ligand is mainly bonded to a neighbouring Zn atom.", "The energies of leaving and removal are to the vacancy at the atom's own site. Adding the energy of healing gives them once its neighbours have moved."], "states": {"about": "All of these are r²SCAN+rVV10's, unless a key names another method. An atom's number is its place in the cell, and a bonded neighbour is any atom within about 1.3 times the sum of the covalent radii. A slab's gap and edges are those of the whole thin slab at its k-points, surface states and underside included, so they aren't the material's own. Where a molecule has no bound empty level, its LUMO is a state of its box. The dipole is the whole cell's, and is positive where its positive end is on top. Numbers differ from state to state. Positions are those of the reacting atom, its ligands and their bonded neighbours, or of the atoms around a vacancy, with the vacuum along +z.", "each": [{"state": "the starting surface", "formula": "Zn₄₈F₉₆", "bonded_neighbours_Å": {"Zn43": "F87 1.96, F100 2.00, F120 2.00, F97 2.00, F123 2.00"}, "bonds_that_tie_it_to_the_surface_Å": {"Zn43": [1.96, 2.0, 2.0, 2.0, 2.0]}, "bader_charges_e": {"Zn43": 1.52}, "gap_eV": {"r²SCAN+rVV10": 3.79, "HSE06-D3(BJ)": 5.55}, "band_edges_from_the_vacuum_eV": {"r²SCAN+rVV10": {"highest_filled": -8.34, "lowest_empty": -4.55}, "HSE06-D3(BJ)": {"highest_filled": -9.63, "lowest_empty": -4.08}}, "dipole_e_Å": -0.05, "positions_Å": "Zn43 9.98 6.24 13.81; F87 9.83 6.24 11.85; F97 11.22 4.68 13.87; F100 11.22 7.80 13.88; F120 8.77 4.68 14.12; F123 8.77 7.80 14.12"}, {"state": "the surface with 1 acnac on its Zn atom and 1 F fewer", "formula": "Zn₄₈C₅H₈NOF₉₅", "other_starts_relaxed_by_dft_lie_higher_by_eV": [0.0, 0.84, 0.85], "bonded_neighbours_Å": {"Zn43": "N150 1.95, F87 2.05, F120 2.05, F123 2.06, F97 2.20, F100 2.20"}, "bonds_that_tie_it_to_the_surface_Å": {"Zn43": [2.05, 2.05, 2.06, 2.2, 2.2]}, "ligands'_bonds_to_metal_atoms_Å": ["acnac: O144–Zn36 2.04, O144–Zn38 2.04, N150–Zn43 1.95"], "rise_from_its_starting_place_Å": 0.2, "bader_charges_e": {"Zn43": 1.47, "O144": -1.27, "N150": -1.29, "sum over the ligands": -0.56}, "gap_eV": {"r²SCAN+rVV10": 2.55, "HSE06-D3(BJ)": 3.5}, "dipole_e_Å": 0.85}, {"state": "the surface with 2 acnac on its Zn atom and 2 F fewer", "formula": "Zn₄₈C₁₀H₁₆N₂O₂F₉₄", "other_starts_relaxed_by_dft_lie_higher_by_eV": [0.13, 0.14, 0.73], "bonded_neighbours_Å": {"Zn43": "O143 1.92, F100 2.00, F97 2.05, F87 2.05, F120 2.06"}, "bonds_that_tie_it_to_the_surface_Å": {"Zn43": [2.0, 2.05, 2.05, 2.06]}, "ligands'_bonds_to_metal_atoms_Å": ["acnac: O143–Zn43 1.92, N149–Zn42 1.95", "acnac: O158–Zn38 2.21, O158–Zn43 2.43, O158–Zn44 2.00, N164–Zn38 2.02"], "rise_from_its_starting_place_Å": 0.18, "bader_charges_e": {"Zn43": 1.5, "O143": -1.26, "N149": -1.25, "O158": -1.24, "N164": -1.29, "sum over the ligands": -1.12}, "gap_eV": {"r²SCAN+rVV10": 1.94, "HSE06-D3(BJ)": 2.85}, "band_edges_from_the_vacuum_eV": {"r²SCAN+rVV10": {"highest_filled": -5.04, "lowest_empty": -3.1}, "HSE06-D3(BJ)": {"highest_filled": -5.47, "lowest_empty": -2.62}}, "dipole_e_Å": 1.29, "positions_Å": "Zn38 6.66 7.85 14.08; Zn42 10.06 3.21 14.21; Zn43 10.17 6.20 13.99; Zn44 9.93 9.41 13.77; F87 9.82 6.33 11.97; F97 11.33 4.60 13.46; F100 11.23 7.87 13.73; F120 8.74 4.73 13.79; O143 10.32 5.47 15.76; C144 11.07 5.40 16.80; C145 11.67 6.66 17.36; C146 11.26 4.21 17.48; C147 10.70 2.96 17.17; C148 10.94 1.84 18.15; N149 10.01 2.67 16.08; H150 12.61 6.45 17.86; H151 10.98 7.08 18.10; H152 11.84 7.39 16.58; H153 11.87 4.25 18.38; H154 10.06 1.18 18.21; H155 11.78 1.24 17.79; H156 11.18 2.20 19.14; H157 9.64 1.73 16.14; O158 8.77 8.06 14.69; C159 8.85 8.17 16.01; C160 9.69 9.29 16.53; C161 8.21 7.32 16.87; C162 7.24 6.34 16.55; C163 6.95 5.30 17.58; N164 6.58 6.33 15.41; H165 9.17 10.23 16.29; H166 9.82 9.24 17.61; H167 10.68 9.30 16.07; H168 8.48 7.40 17.92; H169 7.04 5.69 18.60; H170 5.97 4.84 17.44; H171 7.69 4.51 17.45; H172 5.78 5.71 15.48"}, {"state": "Hacnac", "formula": "C₅H₉NO", "bonded_neighbours_Å": {"H1": "N8 1.02"}, "bader_charges_e": {"H1": 0.51, "O2": -1.21, "N8": -1.28}}, {"state": "HF", "formula": "HF", "bonded_neighbours_Å": {"H1": "F2 0.92"}, "bader_charges_e": {"H1": 0.72, "F2": -0.72}}, {"state": "the surface without its Zn atom and 2 F", "formula": "Zn₄₇F₉₄", "other_starts_relaxed_by_dft_lie_higher_by_eV": [0.1, 0.11], "bonded_neighbours_Å": {"F86": "Zn15 1.92, Zn17 1.93", "F96": "Zn42 1.90, Zn22 1.92", "F99": "Zn24 1.90, Zn43 1.91", "F119": "Zn42 1.91, Zn36 1.92", "Zn43": "F128 1.88, F99 1.91, F90 1.99, F124 2.08, F102 2.10", "Zn36": "F131 1.91, F119 1.92, F121 1.96, F118 2.06, F120 2.14", "Zn38": "F128 1.93, F132 1.93, F131 1.95, F123 2.15, F122 2.17, F121 2.22", "Zn22": "F127 1.92, F96 1.92, F97 1.97, F94 2.00, F95 2.18"}, "gap_eV": {"r²SCAN+rVV10": 3.79, "HSE06-D3(BJ)": 5.56}, "dipole_e_Å": 0.13, "positions_Å": "Zn22 13.20 4.50 13.74; Zn36 6.74 4.86 13.82; Zn38 6.72 7.88 14.09; Zn43 10.00 9.27 13.84; F86 9.79 6.23 11.87; F96 11.29 4.52 13.95; F99 11.41 7.98 13.91; F119 8.34 4.06 14.52"}, {"state": "Zn(acnac)₂", "formula": "ZnC₁₀H₁₆N₂O₂", "bonded_neighbours_Å": {"Zn1": "N23 1.94, N8 1.94, O2 1.96, O17 1.96"}, "bader_charges_e": {"Zn1": 1.31, "O2": -1.24, "N8": -1.28, "O17": -1.24, "N23": -1.28}, "homo_lumo_gap_eV": {"r²SCAN+rVV10": 3.55, "HSE06-D3(BJ)": 4.37}, "positions_Å": "Zn1 10.62 9.35 10.44; O2 8.96 8.30 10.36; C3 8.04 8.39 11.23; C4 6.83 7.54 10.96; C5 8.07 9.19 12.38; C6 9.10 10.05 12.79; C7 8.87 10.85 14.04; N8 10.23 10.21 12.13; H9 7.13 6.50 10.86; H10 6.07 7.62 11.74; H11 6.39 7.84 10.01; H12 7.20 9.14 13.02; H13 8.41 10.23 14.82; H14 9.79 11.27 14.43; H15 8.17 11.67 13.83; H16 10.84 10.89 12.57; O17 10.74 10.57 8.92; C18 11.64 10.49 8.02; C19 11.52 11.49 6.90; C20 12.68 9.57 7.99; C21 12.94 8.55 8.93; C22 14.11 7.64 8.64; N23 12.22 8.34 10.01; H24 11.51 12.50 7.33; H25 12.32 11.41 6.17; H26 10.55 11.35 6.40; H27 13.37 9.63 7.15; H28 14.95 8.19 8.24; H29 14.42 7.10 9.54; H30 13.82 6.90 7.89; H31 12.55 7.55 10.55"}, {"state": "ZnF₂", "formula": "ZnF₂", "bonded_neighbours_Å": {"Zn1": "F3 1.71, F2 1.71"}, "bader_charges_e": {"Zn1": 1.36, "F3": -0.68}}, {"state": "the surface without its Zn atom and 2 F, with its other metal atoms free to change sites", "formula": "Zn₄₇F₉₄", "other_starts_relaxed_by_dft_lie_higher_by_eV": [0.11], "bonded_neighbours_Å": {"Zn38": "F122 1.93, F86 1.97, F96 2.01, F120 2.03, F131 2.03", "F86": "Zn38 1.97, Zn15 2.03, Zn17 2.03", "F96": "Zn42 1.98, Zn38 2.01, Zn22 2.12", "F120": "Zn24 2.03, Zn43 2.03, Zn38 2.03", "Zn43": "F122 1.93, F90 1.97, F101 2.01, F120 2.03, F123 2.03", "Zn42": "F82 1.96, F96 1.98, F115 2.00, F93 2.01, F131 2.02", "Zn24": "F128 1.94, F127 1.94, F120 2.03, F98 2.03, F99 2.14, F97 2.14", "Zn36": "F119 1.88, F130 1.91, F117 2.01, F118 2.07, F131 2.07"}, "gap_eV": {"r²SCAN+rVV10": 3.79, "HSE06-D3(BJ)": 5.55}, "dipole_e_Å": 0.3}]}, "run_times": ["r²SCAN+rVV10 relaxation in our DFT code, with the learned potential PET-MAD choosing the steps, 14 runs (141 to 172 atoms): 34 to 351 s each on 16 vCPUs (AMD EPYC, Intel Xeon, Intel Xeon 6975P-C).", "r²SCAN+rVV10 single point in our DFT code, with a search for lower electronic states, 14 runs (141 to 172 atoms): 64 to 214 s each on 16 vCPUs (AMD EPYC, Intel Xeon, Intel Xeon 6975P-C).", "search for low forms with the learned potential PET-MAD and D3(BJ), 6 runs (141 to 172 atoms): 2,200 to 4,785 s each on 16 vCPUs (AMD EPYC, Intel Xeon).", "search for low forms with the learned potential PET-MAD and D3(BJ), 2 runs (141 to 144 atoms): 1,988 to 2,667 s each on 32 vCPUs (AMD EPYC, Intel Xeon).", "rev-vdW-DF2 single point in our DFT code, with a search for lower electronic states, 5 runs (141 to 172 atoms): 45 to 302 s each on 16 vCPUs (AMD EPYC, AMD EPYC 9755, Intel Xeon).", "RPBE single point in our DFT code, with a search for lower electronic states, 5 runs (141 to 172 atoms): 33 to 66 s each on 16 vCPUs (AMD EPYC).", "HSE06-D3(BJ) single point in our DFT code, with a search for lower electronic states, 2 runs (141 to 144 atoms): 16 to 18 s each on one H200.", "ωB97M-V single point in our DFT code, with a search for lower electronic states, 2 runs (141 to 144 atoms): 42 to 44 s each on one H200.", "HSE06-D3(BJ) single point in our DFT code, with a search for lower electronic states, 3 runs (141 to 172 atoms): 18 to 24 s each on one H100.", "ωB97M-V single point in our DFT code, with a search for lower electronic states, 3 runs (141 to 172 atoms): 42 to 57 s each on one H100.", "search for a molecule's low forms with the learned potential OrbMol-v2, 4 runs (2 to 31 atoms): 10 to 118 s each on 8 vCPUs (AMD EPYC, Intel Xeon).", "r²SCAN+rVV10 relaxation of a molecule in our DFT code, with the learned potential OrbMol-v2 choosing the steps, 4 runs (2 to 31 atoms): 12 to 92 s each on 16 vCPUs (AMD EPYC, Intel Xeon).", "r²SCAN+rVV10 single point of a molecule in our DFT code, with a search for lower electronic states, 3 runs (2 to 16 atoms): 30 to 53 s each on 8 vCPUs (AMD EPYC).", "rev-vdW-DF2 single point of a molecule in our DFT code, with a search for lower electronic states, 3 runs (2 to 16 atoms): 16 to 33 s each on 8 vCPUs (AMD EPYC).", "RPBE single point of a molecule in our DFT code, with a search for lower electronic states, 3 runs (2 to 16 atoms): 9 to 18 s each on 8 vCPUs (AMD EPYC).", "HSE06-D3(BJ) single point of a molecule in our DFT code, with a search for lower electronic states, 2 runs (16 to 31 atoms): 11 to 19 s each on one H200.", "ωB97M-V single point of a molecule in our DFT code, with a search for lower electronic states, 2 runs (16 to 31 atoms): 20 to 23 s each on one H200.", "HSE06-D3(BJ) single point of a molecule in our DFT code, with a search for lower electronic states, 2 runs (2 to 3 atoms): 19 to 22 s each on 8 vCPUs (AMD EPYC).", "ωB97M-V single point of a molecule in our DFT code, with a search for lower electronic states, 2 runs (2 to 3 atoms): 60 to 66 s each on 8 vCPUs (AMD EPYC).", "r²SCAN+rVV10 single point of a molecule in our DFT code, with a search for lower electronic states (31 atoms): 89 s on 16 vCPUs (AMD EPYC).", "rev-vdW-DF2 single point of a molecule in our DFT code, with a search for lower electronic states (31 atoms): 66 s on 16 vCPUs (AMD EPYC).", "RPBE single point of a molecule in our DFT code, with a search for lower electronic states (31 atoms): 47 s on 16 vCPUs (AMD EPYC).", "r²SCAN+rVV10 single point of the bulk crystal in our DFT code, with a search for lower electronic states (6 atoms): 3 s on 16 vCPUs (AMD EPYC).", "rev-vdW-DF2 single point of the bulk crystal in our DFT code, with a search for lower electronic states (6 atoms): 4 s on 16 vCPUs (AMD EPYC).", "RPBE single point of the bulk crystal in our DFT code, with a search for lower electronic states (6 atoms): 3 s on 16 vCPUs (AMD EPYC).", "HSE06-D3(BJ) single point of the bulk crystal in our DFT code, with a search for lower electronic states (6 atoms): 47 s on 16 vCPUs (AMD EPYC).", "ωB97M-V single point of the bulk crystal in our DFT code, with a search for lower electronic states (6 atoms): 15 s on one H200."]}